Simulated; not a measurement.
{"formula": "Ca6Pd2Si", "space_group": "P-62m", "property": "optical response and colour of a metal", "method": {"name": "r²SCAN", "program": "dft", "known_error": "In our tests on 21 metals, its reflectance near 633 nm missed the measured one by 4 percentage points in the median, but by 19 to 28 in copper, TiN and AuAl₂, and in an earlier test by 38 in VN."}, "notes": ["The spectrum is that of independent particles, without local fields or spin–orbit coupling. The free electrons' damping isn't calculated, but taken as 0.1 eV. The transitions between bands are smeared by 0.1 eV, and their lifetimes, which would smooth peaks and dips, are left out.", "A reflectance is a flat surface's at normal incidence, and the colour is that of its mirror reflection in daylight. They and ε are means over polarisations. The film is free-standing and has that mean ε, and the sunlight is AM1.5G. The sphere is far smaller than the wavelength, and a value for a range is a mean over photon energy. The dip is the lowest clear local minimum from 390 to 750 nm, and its place is only rough.", "The lowest plasmon is taken as the first energy at which ε₁ rises through zero with an ε₂ under 2, or under 5 if that zero is sharp. The strongest peak of energy loss can lie far higher. Over 8 eV ε₁ often grazes zero, so the plasmon can be many eV wide, and another zero could have counted. Its energy hasn't been tested against measurement."], "structure": {"cell": {"a": 7.819, "c": 4.669}, "sites": [["Ca", "3f", 0.2592, 0, 0], ["Ca", "3g", 0.5909, 0, 0.5], ["Pd", "2c", "1/3", "2/3", 0], ["Si", "1b", 0, 0, 0.5]], "relaxed_in": "r²SCAN", "starting_structure": "a calculated one from the Open Quantum Materials Database"}, "values": {"unscreened_plasma_energy_of_free_electrons_eV": 2.72, "least_unscreened_plasma_energy_over_polarisations_eV": 2.43, "polarisation_of_plasmon_and_onset": "along c", "lowest_plasmon_eV": 9.24, "interband_onset_eV": null, "reflectance_percent": {"450 nm": 42, "550 nm": 44, "633 nm": 54, "650 nm": 52}, "permittivity_at_633_nm": {"ε1": -3.3, "ε2": 15}, "dip_in_reflectance": {"wavelength_nm": 520, "reflectance_percent": 42}, "interband_ε2": {"0.5 eV": 37, "0.75 eV": 21, "1 eV": 16, "1.25 eV": 21, "1.5 eV": 13, "2 eV": 13, "3 eV": 7.2, "5 eV": 3.1}, "plasmonic_quality_−ε1/ε2_at_633_nm": 0.22, "colour_CIELAB": {"L*": 74, "a*": 6, "b*": 5, "C*": 8}, "sunlight_absorbed_by_an_opaque_piece_percent": 50, "daylight_through_a_10_nm_film_percent": 42, "width_of_hyperbolic_range_eV": 0.0, "absorption_of_a_small_sphere_in_water_um2_per_um3": {"400 to 700 nm": 27, "700 to 1350 nm": 8.9}, "mean_interband_ε2_from_800_to_2500_nm": 20}, "ground_state": {"method": "r²SCAN", "program": "dft", "energy_above_hull_meV_per_atom": 75, "magnetic_order": "none"}, "notes_on_the_results": {"notes": ["The free electrons' plasma energy is 2.72 eV (2.4 across c and 3.2 along c). The plasmon is given for light polarised along c, where the crystal conducts best. That polarisation's ε₁ first rises through zero at 1.49 eV, but with an ε₂ of 7.1 that is too damped to count as a plasmon. The lowest zero that is sharp, or has little loss, is the plasmon at 9.24 eV.", "Up to 8 eV, the mean ε₂ of the transitions between bands has a local peak of 3.9 at 6.9 eV. For light polarised along c, the ε₂ of the transitions between bands is already over 1 at 0.3 eV, the lowest energy that is looked at, so no onset is given. A clear window, in which it stays under 1 just above the plasmon, is looked for only where the plasmon lies under 5 eV.", "At 633 nm, depending on the polarisation, it reflects 53% across c and 56% along c, a contrast of 3 points.", "Between 0.5 and 5 eV, a small sphere of it in water absorbs with its most prominent peak at 4.84 eV, where its cross-section for each volume is 110 μm² per μm³ and ε is −1.6 + 3.5i for the polarisation that absorbs most. The sphere's plasmon needs ε₁ near −3.5 and a small ε₂.", "From 2.90 eV to 3.77 eV, ε₁ is negative for one polarisation and positive for another, and that is the widest of several such stretches. But to count as hyperbolic it has to be larger in size than ε₂ in both, and no such range is 0.05 eV wide. Within that stretch it comes nearest at 3.26 eV, where ε is −1.8 + 6.9i across c and 1.4 + 5.3i along c."]}, "run_times": {"this_property": ["r²SCAN single point with independent-particle optics (9 atoms, 324 k-points, 159 bands, k·p interpolation between the k-points): 63 s on 4 vCPUs (AMD EPYC)."]}}